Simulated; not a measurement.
{"formula": "K2Eu(CO3)2", "space_group": "R-3m", "property": "band gap", "method": {"name": "HSE06, without phonons or spin–orbit coupling", "program": "our DFT code", "known_error": "In our tests on three rock-salt chalcogenides of divalent europium, HSE06's gap was 1 to 1.5 eV narrower than the measured one, and we have no test on its other compounds."}, "notes": ["With divalent europium this gap depends on the code: VASP's is usually about 0.3 eV narrower than our DFT code's.", "HSE06 with spin–orbit coupling isn't set up here for magnets.", "The remaining notes are on the crystal's structure and ground state.", "r²SCAN can make the volume of a compound of divalent Eu 5% too small.", "r²SCAN puts europium's filled 4f states too high, so the real gap may be much wider than r²SCAN's.", "r²SCAN can choose the wrong magnetic order, or give one to a crystal that really has none."], "caution": "The crystal's structure or ground state is in some doubt; see the notes after the results.", "structure": {"cell": {"a": 5.457, "c": 18.963}, "sites": [["K", "6c", 0, 0, 0.204], ["Eu", "3a", 0, 0, 0], ["C", "6c", 0, 0, 0.4178], ["O", "18h", 0.1364, 0.8636, 0.582]], "relaxed_in": "r²SCAN", "starting_structure": "a calculated one, made by putting other elements into a structure from the Materials Project or the Crystallography Open Database and relaxing it with the learned potential PET-OMat"}, "values": {"band_gap_eV": 2.47, "gap_type": "direct", "valence_top_at": "Γ", "conduction_bottom_at": "Γ", "least_direct_gap_eV": 2.47, "band_gap_with_spin_orbit_eV": null}, "ground_state": {"method": "r²SCAN", "program": "our DFT code", "energy_above_hull_meV_per_atom": 10, "band_gap_eV": 0.35, "magnetic_order": "ferromagnetic", "kind_of_order_is_decided_in_this_method": false}, "notes_on_the_results": {"notes": ["Both edges belong to the majority spin.", "The remaining notes are on the crystal's structure and ground state.", "The magnetic order is undecided, since the lowest states are too close to rank with confidence.", "The gap depends on the order: in r²SCAN and on the same k-points, another state, with opposed spins and no net moment, has a gap that is 0.09 eV wider."]}, "run_times": {"this_property": ["Our DFT code, HSE06 single point with band energies (11 atoms, 50 k-points, bands at 2 k-points, spin-polarised): 26 s on 16 vCPUs (Intel Xeon)."]}}